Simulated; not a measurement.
{"formula": "Y4Si2O7S3", "space_group": "I4_1/amd", "property": "point defect", "of": {"defect": "Zr on Y's site", "site": ["Y", "16g", 0.1718, 0.4218, 0.875]}, "method": {"name": "HSE06 supercell at one k-point, with the atoms held where r²SCAN left them after a search in PBEsol, and corrected for its size", "program": "VASP 6.6.1, with our DFT code for the band gap and the permittivities, and pydefect 0.10.1 for the correction"}, "notes": ["Charges from +1 to −1 were calculated, in a supercell of 64 atoms whose images lie 10.7 Å apart. There, at one mean-value k-point, away from Γ, VASP relaxed twelve defect structures with PBEsol, and then, with r²SCAN, the best at each charge that the defect held. A relaxation stops, often at its first step in the second functional, once it is predicted to gain under 4 meV more in the first or 8 meV in the second, and that gain is counted. One that runs out of steps may have up to 50 meV left. The size correction (after Kumagai and Oba) uses a static permittivity of 16.4 to 19.5 by axis. Of two sites it is on the one that is lowest at a charge of +1, by 0.13 eV in PBEsol. Its other charges were started only there, and on another site its levels may differ.", "VASP then ran HSE06 on four of the defect's structures and on the perfect cell, with the atoms held. Those are the states that were stable in r²SCAN or might become so, with any other spin that lay lowest in PBEsol but that neither of the two could hold, and the hybrid hasn't tested any other charge. The valence-band top is the perfect cell's highest level, moved by r²SCAN's step from its k-point to the true top, and the gap of 3.5 eV is HSE06's by our DFT code.", "Where Zr has a partly filled d or f shell, its levels are less sure, since its structures and spins come from semilocal functionals, and a hybrid too can misplace such a shell.", "Only the nearest neighbours are listed, so longer bonds may be left out.", "The remaining notes are on the crystal's structure and ground state.", "The gap in r²SCAN is typically 20 to 30% too narrow, by our tests."], "caution": "Some of these results are doubtful; see the notes after them.", "values": {"host_band_gap_eV": 3.53, "stable_charges": [1, 0, -1], "further_charges_may_be_stable": true, "transition_levels": [{"charges": "+1/0", "above_valence_band_eV": 2.74, "below_conduction_band_eV": 0.79}, {"charges": "0/-1", "above_valence_band_eV": 3.32, "below_conduction_band_eV": 0.21}]}, "structure": {"origin_choice": 2, "cell": {"a": 11.674, "c": 13.638}, "sites": [["Y", "16g", 0.1718, 0.4218, 0.875], ["Y", "16h", 0, 0.0136, 0.3409], ["Si", "16h", 0, 0.1249, 0.0961], ["O", "8e", 0, 0.25, 0.1482], ["O", "16h", 0, 0.0178, 0.1738], ["O", "32i", 0.1224, 0.1089, 0.0415], ["S", "4a", 0, 0.75, 0.125], ["S", "4b", 0, 0.25, 0.375], ["S", "16f", 0.3535, 0, 0]], "relaxed_in": "r²SCAN", "starting_structure": "a measured one from the Crystallography Open Database"}, "ground_state": {"method": "r²SCAN", "program": "our DFT code", "energy_above_hull_meV_per_atom": 0, "magnetic_order": "none"}, "notes_on_the_results": {"notes": ["As the Fermi level rises through the gap, the defect's charge goes from +1 to 0, then −1. (+1/0) lies 2.74 eV above the valence-band top and 0.79 eV below the conduction-band bottom. (0/−1) lies 3.32 eV above the valence-band top and 0.21 eV below the conduction-band bottom.", "Counting from the valence-band top, the study from r²SCAN's energies, in the same gap, has (+1/0) at 2.32 eV. That study's energy at a charge of 0 isn't plain r²SCAN's, whose self-interaction tends to spread a carrier. The trapped electron's energy is taken from its orbital, as calculated in the same structure without that carrier. Not all of that study's levels are settled.", "At a charge of +1, it has 6 O at 2.26 to 2.48 Å and 3 S at 2.71 to 2.78 Å, where Y had 6 O at 2.37 to 2.53 Å and 3 S at 2.84 to 2.87 Å. At a charge of 0, with one unpaired electron and 90% of the atoms' spin on one Zr, it has 5 O at 2.25 to 2.35 Å and 3 S at 2.64 to 2.98 Å, where Y had 6 O at 2.37 to 2.53 Å and 3 S at 2.84 to 2.87 Å (of which 1 O is now 3.08 Å away), and lies 0.3 Å off the site. At a charge of −1, it has 5 O at 2.16 to 2.51 Å and 2 S at 2.57 to 2.97 Å, where Y had 6 O at 2.37 to 2.53 Å and 3 S at 2.84 to 2.87 Å (of which 1 O is now 3.32 Å away and 1 S is now 3.28 Å away), and lies 0.6 Å off the site.", "With self-interaction taken out, the study in r²SCAN traps an electron 1.22 eV from the conduction-band bottom, at a charge of 0. Methods can differ by half an eV or more on such a carrier, even on one structure.", "No starting structure put a second electron into the first one's distortion, so a state with two may lie lower than any here, which would deepen its level or add one.", "HSE06 often makes so wide a gap too narrow, by a few tenths of an eV or, in the widest, by over 2 eV, so levels may lie further from one edge or both than is given, and one just inside the true gap may be missed."], "on_the_method": {"known_error": "Twenty donors' levels were 0.13 eV from measured ones on average, but the eight deeper than 0.1 eV were 0.3 off and the worst 1.2."}}, "run_times": {"this_property": ["Our DFT code, r²SCAN single point (64 atoms, 16 k-points): 24 s on 4 vCPUs (Intel Xeon 6975P-C).", "Our DFT code, HSE06 single point with band energies (64 atoms, 16 k-points, bands at 1 k-point): 4.5 min on 32 vCPUs (AMD EPYC).", "Our DFT code, r²SCAN single point with band energies (64 atoms, 3×3×3 k-mesh, bands at 4 k-points): 14 s on 16 vCPUs (AMD EPYC).", "Our DFT code, r²SCAN DFPT Γ-point phonons, permittivity and Born charges with their ground state (64 atoms, 16 k-points, further k-points of its own for the field's response): 3.7 min on 16 vCPUs (AMD EPYC).", "pydefect, finite-size charge corrections, 17 runs: 2 to 3 s each on 4 vCPUs, summing to 37 s.", "Its runs, timed or not, include those on the perfect crystal, and the semilocal search for the defect's structures."]}}